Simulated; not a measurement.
{"formula": "Ba2Pt6SiP", "space_group": "R-3m", "property": "Bader charges", "method": {"name": "r²SCAN, with Bader's analysis of the density", "program": "our DFT code", "known_error": "In our tests on over 100 crystals, our DFT code's and VASP's mean charges of an element differed by 0.01 e in the median, and by about 0.3 e at most, in perchlorates, where our DFT code's match a calculation with all the electrons."}, "notes": ["A Bader charge is not an oxidation state: in a salt it's usually smaller, and in an alloy it also counts how the atoms share the space.", "Our own script averages the atoms' charges, and gives any maximum of the density on a bond between two like atoms of a non-metal or metalloid to those atoms.", "Electrons between the atoms, as in an electride, count as an atom's unless the density has a maximum there.", "The values leave out spin–orbit coupling."], "structure": {"cell": {"a": 6.562, "c": 16.505}, "sites": [["Ba", "6c", 0, 0, 0.2901], ["Pt", "18h", 0.1387, 0.8613, 0.1139], ["Si", "3a", 0, 0, 0], ["P", "3b", 0, 0, 0.5]], "relaxed_in": "r²SCAN", "starting_structure": "a calculated one from the Alexandria database"}, "values": {"mean_charges_e": {"Ba": 1.37, "Pt": -0.66, "Si": 1.23, "P": 0.0}, "mean_basin_volumes_Å3": {"Ba": 24.1, "Pt": 22.1, "Si": 10.7, "P": 13.3}}, "ground_state": {"method": "r²SCAN", "program": "our DFT code", "energy_above_hull_meV_per_atom": 15, "magnetic_order": "none"}, "run_times": {"this_property": ["Our DFT code, r²SCAN single point with Bader charges (10 atoms, 432 k-points): 36 s on 4 vCPUs (AMD EPYC)."]}}